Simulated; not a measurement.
{"formula": "Sc2SiO5", "space_group": "I4_1/amd", "property": "spin–orbit splittings at the band edges", "method": {"name": "r²SCAN with spin–orbit coupling", "program": "dft", "known_error": "In our tests on 11 semiconductors with no atom heavier than tellurium, r²SCAN's split-off energies were typically 5% under the measured ones (in Carrier and Wei, arXiv:cond-mat/0403409), while its gaps are usually too narrow, and its spin splittings have had only one test against measurement (Sakano et al., arXiv:1205.3005)."}, "notes": ["The bands, and so the gap, were made self-consistent with spin–orbit coupling, with no atom moved.", "The crystal has an inversion, which with time reversal keeps every level twofold, so no band's spins are split.", "Coordinates of k are in the reciprocal axes of the conventional cell.", "The remaining notes are on the crystal's structure and ground state.", "The gap in r²SCAN is typically 20 to 30% too narrow, by our tests."], "values": {"r²SCAN_gap_without_the_coupling_eV": 3.23, "r²SCAN_gap_with_the_coupling_eV": 3.23, "valence_top_at": "zone-boundary point k = (0, 0, 1)", "conduction_bottom_at": "Γ", "valence_spin_splitting_meV": 0, "valence_spin_splitting_coefficient_α_eV_Å": 0, "conduction_spin_splitting_meV": 0, "conduction_spin_splitting_coefficient_α_eV_Å": 0}, "structure": {"origin_choice": 2, "cell": {"a": 5.586, "c": 12.716}, "sites": [["Sc", "8c", 0, 0, 0], ["Si", "4b", 0, 0.25, 0.375], ["O", "4a", 0, 0.75, 0.125], ["O", "16h", 0, 0.0025, 0.3062]], "relaxed_in": "r²SCAN", "starting_structure": "a calculated one from the Alexandria database"}, "ground_state": {"method": "r²SCAN", "program": "dft", "energy_above_hull_meV_per_atom": 65, "magnetic_order": "none"}, "notes_on_the_results": {"notes": ["Without the coupling, neither edge is a threefold level that lies clear of the other bands, so no split-off energy is given.", "The remaining notes are on the crystal's structure and ground state.", "Another structure of this formula, one from the Materials Project in space group C2/c, lies 49 meV per atom below the crystal."]}, "run_times": {"this_property": ["r²SCAN+SOC single point with band energies (16 atoms, 75 k-points, with a search for the band edges over many further k-points): 12 s on 16 vCPUs (AMD EPYC)."]}}